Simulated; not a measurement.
{"step": "Ir(acac)2* → Ir(CH3C(O)CC(CH3)O)(acac)* + H*", "abbreviations": {"acac": "acetylacetonate, C5H7O2"}, "face": "Ir(111)", "about": "Part of a network of reactions for the thermal atomic layer deposition of Ir on itself. The slab was cut from the crystal at rev-vdW-DF2's lattice (a = 3.859 Å), and is 11.1 Å thick, with its lowest 67% of atoms held. In rev-vdW-DF2's tests of this slab with Cl, CO and an adatom, a finer k-mesh than the energies' moved an energy of adsorption by up to 0.02 eV (1.0%), a wider cell (where the site was the same) by 0.05 eV (2.3%), and more held layers by 0.06 eV (2.9%), where the percentages are of those energies' mean size.", "method": "Plane-wave PAW DFT in our DFT code. rev-vdW-DF2 made the structures and vibrations, from starts that learned potentials proposed, and r²SCAN+rVV10, optB88-vdW and RPBE are single points on those structures. optB88-vdW is close kin to rev-vdW-DF2, so their agreement shows little, and RPBE has no dispersion, so it binds large fragments too weakly. A star marks what is adsorbed. Each fragment is alone in its cell on a clean face, where a film that grows is crowded and rough. Energies are electronic, with no zero-point energy unless they say so. The slab is Ir150, with its lowest 100 atoms held, in a cell of 1.61 nm² by 27.5 Å, with a dipole correction. Its k-mesh is 2×2 shifted for structures and 3×3 shifted for energies, which are extrapolated from a Gaussian smearing of 0.2 eV. Each energy had a search for lower electronic states. rev-vdW-DF2's also tested for a magnet, and the other methods have spin only where it found one. Wavenumbers are with the slab held still, so by the reduced mass the stretch of a bond to one of its atoms is too low, by up to about half where that atom is much the lighter. Reactants and products are each at their lowest found, and apart, from runs that aren't among those timed here. Atoms count as bonded within 1.22 times the sum of their covalent radii plus 0.1 Å, and hollows of different stacking aren't told apart.", "search": "The learned potential PET-MAD began 18 scans and 40 guesses with the bonds half made, and refined the lowest, which it also tried at 24 other places. Another learned potential climbed from 32 copies of the lowest tops. DFT tried 4 of the lowest paths, and a lower one may exist. Moves between sites and conformers are taken to be faster than the step. One calculator jumped between all these structures, which is the likely cause of any warning on its trajectory's energy.", "known_errors": ["Against 15 barriers of small molecules on Ru, Rh, Ir and NiAl, derived from measurements (three are those of functionals that match molecular beams, one of them RPBE), the mean absolute error was 0.41 eV (46% of the mean size) in rev-vdW-DF2, 0.50 (55%) in r²SCAN+rVV10, 0.35 (39%) in optB88-vdW and 0.16 (18%) in RPBE. On average rev-vdW-DF2 put the 7 from the gas 0.56 eV (77%) too low, the 5 splittings on the surface 0.29 eV (31%) too low and the 3 recombinations 0.28 eV (22%) too high. In rev-vdW-DF2, 29 differences between them of over 0.2 eV (0.87 on average) were 58% off, and 86% had the right sign. So rev-vdW-DF2 missed our pass mark (0.2 eV and 25%, with differences under 50% off and 85% right in sign). RPBE met it. Trends between faces are barely tested. No measured case had a halogen, a precursor or a large ligand, or was on Mo or a silicide.", "In all 26 whole reactions that were checked against tabulated enthalpies (of metal halides, carbonyls and RuO₄), all four methods put the way from the gaseous precursor to the film too far uphill, by a mean 1.6 to 1.9 eV a molecule (47% to 57% of the mean size). Their spread doesn't show this error, and how it's shared among the steps is unknown.", "A random 162 steps were searched again on PET-MAD alone, about three times as hard and from another seed. In rev-vdW-DF2 its top was over 0.1 eV lower (about 14% of a typical barrier) in 24, and that much higher in 11. Only 10 of the lower ones were converged saddles that lead to the products, and those were at most 0.5 eV lower.", "As a test of the program alone, VASP made r²SCAN+rVV10 single points on the same structures for 1099 steps of smaller fragments without spin. Its barriers differed from our DFT code's by a mean 0.004 eV (0.6% of their mean size), and by at most 0.03."], "outcome": "The top is a saddle that was converged on DFT's forces, with a negative curvature along its mode. DFT relaxations from its two sides gave the structures before and after it. Those could stop at 0.05 eV/Å, so either may be a shelf and no true minimum.", "top_above_the_reactants_eV": {"rev-vdW-DF2": 0.57, "r²SCAN+rVV10": 0.56, "optB88-vdW": 0.87, "RPBE": 1.08, "range": "0.52 eV, 68% of their mean size (0.31 eV without RPBE)"}, "reaction_energy_eV": {"rev-vdW-DF2": -0.8, "r²SCAN+rVV10": -0.83, "optB88-vdW": -0.54, "RPBE": -0.56, "range": "0.29 eV, 42% of their mean size (0.29 eV without RPBE)", "signs": "agree"}, "rates": {"about": "By transition-state theory, at kT/h over the highest in free energy of the top and the two sides, with no tunnelling, diffusion or count of equivalent paths. Where two fragments meet, a constant is per site, and is to be multiplied by both coverages. The adsorbate's atoms vibrate harmonically on a rigid slab, with imaginary modes and those under 50 cm⁻¹ raised to that, which understates the entropy of what is loosely bound.", "°C": [200, 300, 400], "forward": {"rev-vdW-DF2_zero_point_change_to_the_top_eV": -0.24, "rev-vdW-DF2_prefactor_over_the_top_at_300_°C_per_s": "5.7e+11", "log10_rate_constant_per_s": {"rev-vdW-DF2": [8.1, 8.8, 9.3], "r²SCAN+rVV10": [8.3, 8.9, 9.4], "optB88-vdW": [5.0, 6.2, 7.1], "RPBE": [2.8, 4.4, 5.5], "range": [5.5, 4.5, 3.9], "range_without_RPBE": [3.3, 2.7, 2.3]}}, "backward": {"rev-vdW-DF2_zero_point_change_to_the_top_eV": -0.06, "rev-vdW-DF2_prefactor_over_the_top_at_300_°C_per_s": "3.5e+12", "log10_rate_constant_per_s": {"rev-vdW-DF2": [-1.5, 1.0, 2.7], "r²SCAN+rVV10": [-1.7, 0.8, 2.6], "optB88-vdW": [-1.8, 0.7, 2.5], "RPBE": [-4.3, -1.4, 0.7], "range": [2.8, 2.4, 2.0], "range_without_RPBE": [0.3, 0.3, 0.2]}}}, "in_rev-vdW-DF2": {"apart": {"Ir(acac)2*": "Ir to 1 Ir; C to 1 Ir (×2)", "Ir(CH3C(O)CC(CH3)O)(acac)*": "Ir to 3 Ir; C to 1 Ir (×3); O to 1 Ir (×2); C to 2 Ir", "H*": "H to 1 Ir"}, "along_the_path": {"before": {"eV_against_the_top_on_the_structures_mesh": -0.35, "parting_C8–H9_Å": 1.1, "bonded": "Ir to 1 Ir; C to 1 Ir (×6)"}, "top": {"eV_against_the_top_on_the_structures_mesh": 0.0, "parting_C8–H9_Å": 1.5, "bonded": "Ir to 1 Ir; C to 1 Ir (×4); C to 3 Ir; H to 1 Ir"}, "after": {"eV_against_the_top_on_the_structures_mesh": -0.5, "parting_C8–H9_Å": 3.0, "bonded": "Ir to 1 Ir; C to 1 Ir (×4); C to 3 Ir; H to 2 Ir"}}, "at_the_top": {"bonds_to_the_slab_Å": {"Ir1–Ir(s)": [2.5], "C6–Ir(s)": [2.23], "C8–Ir(s)": [2.14, 2.33, 2.38], "H9–Ir(s)": [1.67], "C10–Ir(s)": [2.19], "C20–Ir(s)": [2.26], "C22–Ir(s)": [2.25]}, "own_bonds_Å": {"C2–C6": 1.51, "Ir1–O7": 1.97, "C6–O7": 1.32, "C6–C8": 1.49, "C8–C10": 1.51, "C10–C11": 1.51, "Ir1–O15": 1.97, "C10–O15": 1.34, "C16–C20": 1.52, "Ir1–O21": 1.96, "C20–O21": 1.34, "C20–C22": 1.5, "C22–C24": 1.44, "C24–C25": 1.5, "Ir1–O29": 1.99, "C24–O29": 1.3}, "bader_charge_e": -0.31, "bader_charges_e": {"Ir1": 1.18, "C2": 0.02, "C6": 0.6, "O7": -1.01, "C8": -0.24, "C10": 0.57, "C11": 0.02, "O15": -0.99, "C16": 0.02, "C20": 0.55, "O21": -0.98, "C22": -0.11, "C24": 0.69, "C25": 0.03, "O29": -1.05}, "work_function_eV": {"clean": 5.75, "with_it": 4.79}, "d_band_centre_of_the_bonded_atoms_when_clean_eV": -2.13, "largest_move_of_a_slab_atom_Å": 0.18, "wavenumbers_cm-1": "874i 59 69 82 95 122 128 164 184 191 199 208 213 221 225 234 240 245 254 256 285 296 308 318 327 366 390 404 436 457 490 497 543 552 602 628 642 678 681 803 810 831 876 939 944 963 972 990 990 994 997 1001 1100 1130 1168 1170 1191 1220 1229 1336 1338 1340 1346 1357 1374 1387 1390 1402 1410 1410 1412 1419 1425 1894 2880 2887 2908 2923 2929 2944 2948 2980 2990 3018 3019 3021 3029", "structure_Å": "Ir1 0.00 0.00 2.61; C2 -2.08 3.68 2.90; H3 -2.88 4.20 2.35; H4 -2.45 3.47 3.92; H5 -1.20 4.33 2.97; C6 -1.67 2.37 2.26; O7 -0.61 1.86 2.86; C8 -2.73 1.47 1.69; H9 -4.04 2.18 1.84; C10 -2.89 0.06 2.20; C11 -4.19 -0.29 2.90; H12 -4.28 -1.38 2.96; H13 -5.07 0.12 2.39; H14 -4.15 0.12 3.93; O15 -1.87 -0.59 2.77; C16 2.21 -3.54 3.02; H17 1.40 -4.28 2.96; H18 3.13 -3.97 2.59; H19 2.40 -3.30 4.08; C20 1.79 -2.26 2.31; O21 0.59 -1.86 2.76; C22 2.90 -1.25 2.15; H23 3.88 -1.74 2.26; C24 2.89 0.09 2.66; C25 4.16 0.70 3.20; H26 4.18 1.79 3.00; H27 4.16 0.56 4.30; H28 5.05 0.24 2.77; O29 1.81 0.75 2.95; Ir(s) 0.10 -0.15 0.12; Ir(s) -1.24 2.26 0.07; Ir(s) -2.66 -0.24 0.05; Ir(s) -4.04 2.21 0.17; Ir(s) 1.47 -2.57 0.09; Ir(s) 2.88 -0.21 0.16"}}, "notes": ["Whatever has over nine atoms other than H is in a wider cell than the rest. Each energy is taken against its own cell's clean slab."], "run_times": ["a search for a fragment's poses with the learned potential PET-MAD (179 atoms): 831 s on 16 vCPUs (AMD EPYC).", "a search for a step's saddles with the learned potential PET-MAD (179 atoms): 1,113 s on 16 vCPUs (AMD EPYC).", "rev-vdW-DF2 search for a saddle and its ends in our DFT code, with the learned potential PET-MAD choosing the steps, 2 runs (179 atoms): 1,335 to 2,963 s each on 16 vCPUs (AMD EPYC).", "rev-vdW-DF2 relaxation of a slab in our DFT code (150 atoms): 177 s on 16 vCPUs (AMD EPYC).", "a run of our DFT code that needed more memory, 2 runs (150 to 179 atoms): 240 to 250 s each on 16 vCPUs (AMD EPYC).", "rev-vdW-DF2 single point on a slab in our DFT code, with a search for lower electronic states, 2 runs (150 to 179 atoms): 639 to 703 s each on 32 vCPUs (AMD EPYC).", "r²SCAN+rVV10 single point on a slab in our DFT code, with a search for lower electronic states, 2 runs (150 to 179 atoms): 447 to 595 s each on 16 vCPUs (AMD EPYC).", "optB88-vdW single point on a slab in our DFT code, with a search for lower electronic states, 2 runs (150 to 179 atoms): 182 to 302 s each on 16 vCPUs (AMD EPYC).", "RPBE single point on a slab in our DFT code, with a search for lower electronic states, 2 runs (150 to 179 atoms): 120 to 178 s each on 16 vCPUs (AMD EPYC).", "rev-vdW-DF2 single point on a slab in our DFT code, with a search for lower electronic states (150 atoms): 62 s on 16 vCPUs (AMD EPYC).", "searches for saddles and their ends with a learned potential, and not DFT (179 atoms): 19 s on one shared H100.", "rev-vdW-DF2 force constants of an adsorbate by finite differences in our DFT code, 5 runs (179 atoms): 1,240 to 4,911 s each on 16 vCPUs (AMD EPYC, Intel Xeon)."]}